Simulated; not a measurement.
{"material": "I4₁/amd Mo₂N(001) on I4/mcm Zr₂Ni(101)", "family": "joints between two conductors", "design": {"substrate": "Zr2Ni", "film": "Mo2N", "fit": 1}, "method": "One abrupt interface between two stoichiometric slabs in vacuum, at 0 K, with the film strained to the substrate. Indices are on the axes of each space group's standard setting. Each crystal was relaxed beforehand in r²SCAN+rVV10 in VASP. The learned potential PET-MAD ranked its faces and endings, and with D3 chose the arrangement, and but for magnetic metals and some other magnets set the film's thinning and inner displacements and each slab's far face, which DFT holds as they are. r²SCAN+rVV10 in our DFT code (PAW, 480 eV, dipole correction) relaxed up to 6 Å on each side of the interface, and the same atoms of each slab alone, for up to three pairs of endings. The values are those of the pair with the highest work of separation less the cost of its two cuts, which is the potential's less what the bare slabs gain in DFT.", "check_against_measurements": {"summary": "The works were compared with published values for 30 pairs. The 6 pairs of solid elements, whose values rest on estimated surface energies, were 0.27 J/m² off (root mean square), but the 24 of a metal on a carbide, nitride or boride, mostly measured as liquid drops and then raised by 28% (the median by which the solid metals' calculated surface energies exceed their liquids' measured surface tensions), were 1.3 J/m² too high on average, and their differences hardly beat predicting none (1.15 against 1.26 J/m²). The work functions of 41 faces, nearly all of elements, were 0.31 eV off, and 0.11 eV too low on average. Works between other compounds, and the distance, are unchecked. About a fifth of the library was added after this comparison: most of its magnets, ordered alloys and semimetals, every crystal of over 24 atoms, and those with Pr, Nd or a noble gas.", "properties": {"work of separation": {"bar": "missed, with an error in a change of 1.18 J/m², against a bar of 0.45 and 1.44 for predicting no change", "least_change_taken_as_resolved": "1.45 J/m²"}, "contact potential": {"bar": "missed, with an error in a change of 0.41 eV, against a bar of 0.30 and 0.82 for predicting no change", "least_change_taken_as_resolved": "0.45 eV"}}}, "warnings": ["Nothing tests how far the two crystals would react in time, or whether this interface could be grown. Other faces, endings or oxygen contents can give very different values."], "substrate": {"formula": "Zr2Ni", "space_group": "I4/mcm", "lattice_lengths_A": [6.451, 6.451, 5.235], "face": "(101)", "cells_in_the_ending": 1, "outer_planes_before_relaxing": "Zr, Ni at 0.3 Å, Zr at 0.7 Å, Zr at 2.0 Å", "on_the_relaxed_bare_face": "each element's outermost atom lies at a depth of 0.0 Å for Zr and 0.4 Å for Ni", "bare_work_function_eV": 3.6}, "film": {"formula": "Mo2N", "space_group": "I4_1/amd", "lattice_lengths_A": [4.255, 4.255, 7.913], "face": "(001)", "cells_in_the_ending": 1, "outer_planes_before_relaxing": "Mo₂N, Mo₂N at 2.1 Å", "on_the_relaxed_bare_face": "each element's outermost atom lies at a depth of 0.0 Å for N and 0.3 Å for Mo", "note": "The lattice lengths are the unstrained crystal's, and the bare levels the strained film's.", "bare_work_function_eV": 3.88}, "fit": "6 cells of Mo₂N(001) on 4 of Zr₂Ni(101), with [100] along [10-1], in 107.2 Å² and 180 atoms; the film is strained by +1.1% and −2.4% in the plane and +1.8% along its normal", "values": {"work_of_separation_J_per_m2": 3.5, "shortest_distance_across_A": 2.18, "contact_potential_eV": 0.28}, "standard_errors": {}, "definitions": {"work_of_separation_J_per_m2": "The energy to part the interface into two relaxed slabs, with the film still strained.", "shortest_distance_across_A": "The shortest distance between an atom of the substrate and one of the film.", "contact_potential_eV": "The film's work function less the substrate's, on the bare faces that join."}, "search": ["the learned potential PET-MAD, with D3's dispersion, relaxed 32 placings, and has a work of separation of 3.75 J/m² for this one", "Zr₂Ni ends, before relaxing and in one cell of its face, in Zr, Ni at 0.3 Å, Zr at 0.7 Å, Zr at 2.0 Å", "Mo₂N ends, before relaxing and in one cell of its face, in Mo₂N, Mo₂N at 2.1 Å"], "other_endings": [], "bonding": "shortest distance across 2.18 Å (N–Zr, the film's atom first); contacts within 1.17 times their covalent radii and 0.7 Å of both atoms' shortest: N–Zr 7.5 per nm² at 2.18–2.53 Å, Mo–Ni 9.3 per nm² at 2.56–3.22 Å, Mo–Zr 8.4 per nm² at 2.59–2.88 Å", "structure": {"cell_A": [[6.562, 5.095, 0.0], [-7.913, 10.19, 0.0], [0.0, 0.0, 35.84]], "symbols": "Zr Ni Zr Zr Ni Zr Zr Ni Zr Zr Ni Zr Zr Ni Zr Zr Ni Zr Zr Ni Zr Zr Ni Zr Zr Ni Zr Zr Ni Zr Zr Ni Zr Zr Ni Zr Zr Ni Zr Zr Ni Zr Zr Ni Zr Zr Ni Zr Zr Ni Zr Zr Ni Zr Zr Ni Zr Zr Ni Zr Zr Ni Zr Zr Ni Zr Zr Ni Zr Zr Ni Zr Mo N Mo Mo N Mo Mo N Mo Mo N Mo Mo N Mo Mo N Mo Mo N Mo Mo N Mo Mo N Mo Mo N Mo Mo N Mo Mo N Mo Mo N Mo Mo N Mo Mo N Mo Mo N Mo Mo N Mo Mo N Mo Mo N Mo Mo N Mo Mo N Mo Mo N Mo Mo N Mo Mo N Mo Mo N Mo Mo N Mo Mo N Mo Mo N Mo Mo N Mo Mo N Mo Mo N Mo Mo N Mo Mo N Mo Mo N Mo Mo N Mo Mo N Mo", "substrate_atoms": 72, "positions_from_the_learned_potential_A": [[0.7, 9.96, 6.51], [-3.29, 5.5, 6.83], [-2.02, 7.93, 7.12], [0.53, 7.25, 8.41], [1.83, 9.59, 8.74], [-2.07, 5.24, 9.08], [-2.04, 7.92, 10.44], [0.58, 8.62, 10.81], [0.62, 5.9, 11.15], [-2.05, 5.27, 12.43], [-0.68, 7.67, 12.82], [1.94, 8.39, 13.18], [0.61, 5.92, 14.4], [-1.85, 6.66, 14.85], [-0.65, 9.1, 15.21], [1.89, 8.65, 16.73], [-2.8, 5.44, 16.85], [-0.33, 6.55, 17.25], [-4.56, 9.96, 6.51], [-1.99, 10.6, 6.83], [-0.72, 13.03, 7.12], [-4.73, 7.25, 8.41], [-3.43, 9.59, 8.74], [-0.76, 10.34, 9.08], [-0.74, 13.01, 10.44], [-4.68, 8.62, 10.81], [1.92, 10.99, 11.15], [-0.74, 10.37, 12.47], [0.59, 12.73, 12.86], [-3.31, 8.32, 13.2], [-4.55, 5.92, 14.54], [-0.71, 11.76, 14.93], [-5.98, 8.95, 15.2], [-3.12, 8.08, 16.7], [-2.02, 10.5, 17.2], [0.75, 11.55, 17.1], [4.65, 4.86, 6.51], [-7.25, 10.6, 6.83], [1.94, 2.84, 7.12], [-3.43, 12.35, 8.41], [5.79, 4.5, 8.74], [-6.02, 10.34, 9.08], [1.92, 2.82, 10.44], [4.54, 3.53, 10.81], [-3.34, 10.99, 11.15], [-5.99, 10.32, 12.48], [3.24, 2.53, 12.86], [-2.06, 13.39, 13.22], [-3.3, 10.95, 14.57], [1.89, 1.56, 14.86], [3.21, 3.81, 15.23], [-2.04, 13.22, 16.85], [0.31, 0.57, 17.25], [-4.88, 11.06, 17.05], [-0.6, 4.86, 6.51], [1.97, 5.5, 6.83], [3.24, 7.93, 7.12], [-0.78, 2.16, 8.41], [0.53, 4.5, 8.74], [3.19, 5.24, 9.08], [3.22, 7.92, 10.44], [-0.72, 3.53, 10.81], [5.88, 5.9, 11.15], [3.23, 5.22, 12.48], [4.57, 7.62, 12.81], [0.61, 3.2, 13.17], [5.9, 5.84, 14.58], [3.22, 6.68, 14.75], [-1.94, 3.87, 15.1], [0.53, 3.18, 16.81], [1.89, 5.68, 16.62], [4.29, 6.19, 17.04], [-4.89, 10.33, 29.02], [-6.65, 9.21, 29.33], [-2.03, 10.03, 28.99], [1.62, 1.93, 27.25], [-5.0, 10.43, 27.02], [-3.38, 11.74, 27.14], [0.0, 0.62, 25.28], [1.57, 1.98, 25.1], [-5.0, 10.47, 24.94], [-6.63, 9.18, 23.33], [-0.05, 0.7, 23.19], [-3.67, 8.77, 23.0], [-5.0, 10.46, 21.18], [-6.64, 9.19, 21.25], [-2.04, 10.05, 21.08], [1.59, 1.93, 19.29], [-4.94, 10.5, 19.14], [-3.27, 11.76, 19.31], [-2.25, 6.93, 29.02], [-4.01, 5.81, 29.33], [0.6, 6.63, 28.99], [-3.66, 8.72, 27.25], [-2.36, 7.03, 27.02], [-0.74, 8.35, 27.14], [-5.27, 7.42, 25.28], [-3.7, 8.77, 25.1], [-2.36, 7.07, 24.94], [-4.0, 5.79, 23.31], [-5.32, 7.5, 23.16], [-1.05, 5.4, 23.0], [-2.34, 7.11, 20.99], [-3.99, 5.82, 21.25], [0.59, 6.66, 20.9], [-3.69, 8.83, 19.22], [-2.23, 7.17, 18.79], [-0.72, 8.7, 19.01], [0.39, 3.54, 29.02], [-1.38, 2.41, 29.33], [3.24, 3.23, 28.99], [-1.02, 5.32, 27.25], [0.28, 3.64, 27.02], [1.89, 4.95, 27.14], [-2.64, 4.02, 25.28], [-1.07, 5.38, 25.1], [0.28, 3.68, 24.94], [-1.37, 2.39, 23.35], [-2.69, 4.1, 23.19], [1.59, 1.99, 23.02], [0.3, 3.67, 21.1], [-1.37, 2.4, 21.32], [3.23, 3.28, 21.05], [-1.2, 5.17, 19.25], [0.32, 3.66, 18.97], [1.94, 4.94, 19.15], [-1.61, 12.88, 29.02], [-3.37, 11.76, 29.33], [-5.32, 7.48, 28.99], [4.9, 4.47, 27.25], [-1.71, 12.98, 27.02], [-6.66, 9.2, 27.14], [3.28, 3.17, 25.28], [4.85, 4.53, 25.1], [-1.72, 13.02, 24.94], [-3.36, 11.73, 23.38], [3.23, 3.25, 23.19], [-0.39, 11.32, 23.0], [-1.74, 13.06, 21.18], [-3.39, 11.77, 21.36], [-5.27, 7.52, 21.02], [4.88, 4.54, 19.31], [-1.74, 13.12, 19.06], [-6.59, 9.22, 19.16], [1.03, 9.48, 29.02], [-0.73, 8.36, 29.33], [-2.68, 4.08, 28.99], [-0.38, 11.27, 27.25], [0.92, 9.58, 27.02], [-4.02, 5.8, 27.14], [-1.99, 9.96, 25.28], [-0.42, 11.32, 25.1], [0.92, 9.62, 24.94], [-0.72, 8.34, 23.26], [-2.03, 10.05, 23.2], [2.21, 7.94, 22.99], [0.96, 9.61, 20.98], [-0.7, 8.36, 21.13], [-2.69, 4.09, 21.05], [-0.55, 11.38, 19.33], [1.01, 9.79, 18.79], [-3.87, 5.85, 19.15], [3.67, 6.08, 29.02], [1.9, 4.96, 29.33], [-0.04, 0.69, 28.99], [2.26, 7.87, 27.25], [3.56, 6.18, 27.02], [-1.39, 2.4, 27.14], [0.64, 6.57, 25.28], [2.22, 7.92, 25.1], [3.56, 6.22, 24.94], [1.91, 4.95, 23.33], [0.59, 6.65, 23.11], [4.85, 4.55, 23.01], [3.55, 6.21, 21.19], [1.88, 4.96, 21.26], [-0.02, 0.7, 21.06], [2.24, 7.82, 19.21], [3.59, 6.26, 19.12], [-1.23, 2.36, 19.28]], "relaxed_positions_A": [[0.7, 9.96, 6.51], [-3.29, 5.5, 6.83], [-2.02, 7.93, 7.12], [0.53, 7.25, 8.41], [1.83, 9.59, 8.74], [-2.07, 5.24, 9.08], [-2.04, 7.92, 10.44], [0.58, 8.62, 10.81], [0.62, 5.9, 11.15], [-2.05, 5.28, 12.42], [-0.67, 7.7, 12.82], [1.94, 8.42, 13.17], [0.6, 5.92, 14.4], [-1.83, 6.66, 14.83], [-0.62, 9.12, 15.23], [1.99, 8.7, 16.73], [-2.71, 5.45, 16.85], [-0.21, 6.59, 17.27], [-4.56, 9.96, 6.51], [-1.99, 10.6, 6.83], [-0.72, 13.03, 7.12], [-4.73, 7.25, 8.41], [-3.43, 9.59, 8.74], [-0.76, 10.34, 9.08], [-0.74, 13.01, 10.44], [-4.68, 8.62, 10.81], [1.92, 10.99, 11.15], [-0.73, 10.39, 12.47], [0.61, 12.75, 12.88], [-3.28, 8.32, 13.18], [-4.56, 5.94, 14.53], [-0.74, 11.76, 14.96], [-6.0, 8.98, 15.24], [-3.07, 8.05, 16.67], [-1.96, 10.5, 17.2], [0.76, 11.57, 17.12], [4.65, 4.86, 6.51], [-7.25, 10.6, 6.83], [1.94, 2.84, 7.12], [-3.43, 12.35, 8.41], [5.79, 4.5, 8.74], [-6.02, 10.34, 9.08], [1.92, 2.82, 10.44], [4.54, 3.53, 10.81], [-3.34, 10.99, 11.15], [-6.0, 10.34, 12.49], [3.24, 2.52, 12.87], [-2.03, 13.38, 13.2], [-3.29, 10.95, 14.55], [1.85, 1.57, 14.95], [3.25, 3.76, 15.2], [-2.04, 13.22, 16.83], [0.43, 0.5, 17.13], [-4.79, 11.01, 17.1], [-0.6, 4.86, 6.51], [1.97, 5.5, 6.83], [3.24, 7.93, 7.12], [-0.78, 2.16, 8.41], [0.53, 4.5, 8.74], [3.19, 5.24, 9.08], [3.22, 7.92, 10.44], [-0.72, 3.53, 10.81], [5.88, 5.9, 11.15], [3.23, 5.25, 12.49], [4.56, 7.62, 12.81], [0.62, 3.2, 13.16], [5.88, 5.84, 14.53], [3.19, 6.7, 14.78], [-1.91, 3.85, 15.08], [0.52, 3.17, 16.79], [1.91, 5.52, 16.63], [4.29, 6.14, 17.08], [-4.88, 10.33, 29.05], [-6.64, 9.21, 29.36], [-2.02, 10.02, 29.02], [1.63, 1.92, 27.28], [-4.98, 10.43, 27.05], [-3.37, 11.74, 27.17], [0.02, 0.62, 25.3], [1.59, 1.98, 25.13], [-4.98, 10.47, 24.97], [-6.61, 9.18, 23.31], [-0.03, 0.69, 23.21], [-3.68, 8.78, 23.03], [-4.99, 10.47, 21.26], [-6.63, 9.2, 21.21], [-2.04, 10.03, 21.1], [1.59, 1.92, 19.29], [-4.94, 10.46, 19.21], [-3.26, 11.76, 19.3], [-2.24, 6.93, 29.05], [-4.0, 5.81, 29.36], [0.62, 6.63, 29.02], [-3.64, 8.72, 27.28], [-2.34, 7.03, 27.05], [-0.73, 8.34, 27.17], [-5.26, 7.41, 25.3], [-3.69, 8.77, 25.13], [-2.35, 7.07, 24.97], [-3.99, 5.78, 23.31], [-5.3, 7.48, 23.19], [-1.05, 5.4, 23.01], [-2.35, 7.1, 20.96], [-3.97, 5.82, 21.23], [0.59, 6.65, 20.95], [-3.66, 8.79, 19.19], [-2.15, 7.14, 18.8], [-0.7, 8.76, 18.93], [0.4, 3.53, 29.05], [-1.36, 2.41, 29.36], [3.25, 3.23, 29.02], [-1.01, 5.32, 27.28], [0.29, 3.63, 27.05], [1.91, 4.95, 27.17], [-2.62, 4.02, 25.3], [-1.05, 5.37, 25.13], [0.29, 3.67, 24.97], [-1.35, 2.38, 23.37], [-2.68, 4.1, 23.21], [1.61, 1.98, 23.04], [0.33, 3.63, 21.13], [-1.36, 2.4, 21.33], [3.23, 3.25, 21.06], [-1.16, 5.21, 19.26], [0.29, 3.64, 18.97], [1.92, 4.91, 19.12], [-1.59, 12.87, 29.05], [-3.36, 11.75, 29.36], [-5.3, 7.48, 29.02], [4.91, 4.47, 27.28], [-1.7, 12.97, 27.05], [-6.65, 9.19, 27.17], [3.3, 3.17, 25.3], [4.87, 4.52, 25.13], [-1.7, 13.01, 24.97], [-3.34, 11.72, 23.39], [3.24, 3.24, 23.2], [-0.39, 11.33, 23.02], [-1.75, 13.06, 21.24], [-3.37, 11.76, 21.36], [-5.28, 7.5, 21.06], [4.88, 4.52, 19.31], [-1.74, 13.1, 19.1], [-6.62, 9.21, 19.11], [1.04, 9.48, 29.05], [-0.72, 8.36, 29.36], [-2.66, 4.08, 29.02], [-0.36, 11.26, 27.28], [0.94, 9.58, 27.05], [-4.01, 5.8, 27.17], [-1.98, 9.96, 25.3], [-0.41, 11.32, 25.13], [0.93, 9.62, 24.97], [-0.71, 8.33, 23.23], [-2.02, 10.03, 23.22], [2.22, 7.93, 23.02], [0.96, 9.6, 20.97], [-0.68, 8.36, 21.07], [-2.67, 4.09, 21.09], [-0.51, 11.4, 19.37], [1.07, 9.78, 18.75], [-3.84, 5.84, 19.13], [3.68, 6.08, 29.05], [1.92, 4.96, 29.36], [-0.03, 0.68, 29.02], [2.28, 7.87, 27.28], [3.57, 6.18, 27.05], [-1.37, 2.4, 27.17], [0.66, 6.56, 25.3], [2.23, 7.92, 25.13], [3.57, 6.22, 24.97], [1.93, 4.95, 23.33], [0.6, 6.64, 23.15], [4.86, 4.54, 23.05], [3.6, 6.17, 21.27], [1.9, 4.96, 21.24], [-0.04, 0.69, 21.08], [2.21, 7.8, 19.24], [3.57, 6.23, 19.2], [-1.29, 2.4, 19.27]], "largest_force_eV_per_A": 0.077}, "run_times": ["structure search with the learned potential PET-MAD and D3 (180 atoms): 244 s on 16 vCPUs (AMD EPYC).", "r²SCAN+rVV10 relaxation of a slab in our DFT code, 3 runs (72 to 180 atoms): 185 to 1,245 s each on 16 vCPUs (Intel Xeon).", "r²SCAN+rVV10 single point of a slab in our DFT code (180 atoms): 401 s on 60 vCPUs (Intel Xeon).", "r²SCAN+rVV10 single point of a slab in our DFT code, 2 runs (72 to 108 atoms): 146 to 405 s each on 16 vCPUs (Intel Xeon)."]}